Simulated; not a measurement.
{"formula": "Y6PtSn2", "space_group": "P-62m", "property": "Mössbauer parameters", "of": {"nucleus": "119Sn"}, "method": {"name": "r²SCAN", "program": "dft", "known_error": "In our tests its isomer shifts missed 27 measured ones by 0.12 mm/s on average, and its splittings were typically a quarter off, and too large for tin(II)."}, "notes": ["The parameters are for atoms at rest. Velocities are for the γ ray of 23.87 keV. The splitting has the sign of eQVzz, for the excited level's tabulated quadrupole moment Q of −132 mb (Stone, IAEA, INDC(NDS)-0833, 2021).", "The hyperfine field rests on the calculated magnetic order, leaves out its orbital and dipolar parts, and isn't given as a value. At Sb in Pd₂MnSb it was 15% too large (Phys. Rev. C 13, OSTI 7362589).", "The isomer shift is against CaSnO₃ or SnO₂, from the density at the nucleus by a straight line that is fitted to the measured shifts of 27 sites. How well it ranks similar crystals hasn't been tested.", "Spin–orbit coupling is left out, which can move the gradients at and beside Pt and Sn. In our tests it moved some heavy elements' by next to nothing, and Bi's in Bi₂Se₃ by over half.", "The gradients are those of the magnetic state, whose order, uneven filling of the orbitals or slight distortion can give a site a gradient or an asymmetry that the structure's symmetry forbids.", "The remaining notes are on the crystal's structure and ground state.", "r²SCAN can give a metal moments that are too large, or that the real one lacks, and can choose the wrong order."], "structure": {"cell": {"a": 8.384, "c": 4.128}, "sites": [["Y", "3f", 0.4023, 0, 0], ["Y", "3g", 0.7549, 0, 0.5], ["Pt", "1a", 0, 0, 0], ["Sn", "2d", "1/3", "2/3", 0.5]], "relaxed_in": "r²SCAN", "starting_structure": "a calculated one from the Alexandria database"}, "values": {"sites": {"Sn": {"isomer_shift_mm_per_s": 1.78, "quadrupole_splitting_mm_per_s": -0.59, "Vzz_1e21_V_per_m2": 7.1, "asymmetry": 0, "Vzz_axis": "along c", "contact_hyperfine_field_T": null}}}, "ground_state": {"method": "r²SCAN", "program": "dft", "energy_above_hull_meV_per_atom": 35, "magnetic_order": "ferromagnetic"}, "notes_on_the_results": {"notes": ["At Sn the calculation gives a contact hyperfine field of −1.5 T, counted as positive along the crystal's net spin moment.", "By Löwdin's projections, Sn's valence shell holds 1.37 s and 3.36 p electrons, of which the p orbital along the axis of Vzz holds 1.06 electrons, and the two across it 1.15 each on average. These counts move charge from anions to cations, so they compare only between sites with like neighbours, and to about 0.03 electron. In our tests an imbalance of under 0.2 electron followed the gradient poorly. In a few test crystals an s electron was worth about +3.6 mm/s of shift, and a p electron −0.4."]}, "run_times": {"this_property": ["r²SCAN single point with electric field gradients, 2 runs (9 atoms, spin-polarised): 68 s (2,000 k-points) and 99 s (1,024 k-points) on 16 vCPUs.", "r²SCAN single point (9 atoms, 432 k-points, spin-polarised): 77 s on 4 vCPUs (AMD EPYC).", "Together these used 50 vCPU-minutes."]}}